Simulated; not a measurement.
{"material": "amorphous Hf₀.₆Ca₀.₄O₁.₃₇N₀.₁₅ on 4H-SiC", "family": "amorphous insulators on GaN and silicon carbide", "design": {"channel": "4H-SiC", "host": "Hf", "guest": "Ca", "share": 0.4, "nitrogen": 0.1}, "what": "one periodic stack of amorphous Hf₀.₆Ca₀.₄O₁.₃₇N₀.₁₅ and 4H-SiC(0001), with two interfaces", "formula": "Ca16Hf24C120H24N8O64Si120", "method": "Quenched from the melt with the learned potential PET-MAD, and partly relaxed in r²SCAN with the channel's inner planes held. The barriers use this stack's line-up, HSE06 edges for the channel, and dielectric-dependent PBE0 edges for the vibrating glass. The channel is two mirrored halves, whose backs are capped with hydrogen and face each other across a gap.", "check_against_measurements": {"summary": "Barriers for holes were compared with 18 photoemission values from three groups, mostly of simple oxides on GaN. A change of insulator within one group's values was 0.63 eV off, against 1.03 eV for predicting no change, but among the metal oxides alone it was hardly better than predicting no change. Barriers for electrons failed the same check (1.6 eV off, no better than no change), and oxynitrides, the interface's own dipole and the other properties are unchecked.", "properties": {"barrier for holes": {"bar": "missed, with an error in a change of 0.63 eV, where 0.5 was allowed and predicting no change gives 1.03", "least_change_taken_as_resolved": "0.65 eV"}}, "failed": {"barrier for electrons": "an error in a change of 1.63 eV, against a bar of 0.50 and 1.60 for predicting no change"}}, "known_limit": "Against 12 measured cases on GaN and SiC, ten of this method's conduction edges were within about 0.8 eV, as often high as low. MgO's was about 3 eV too low, and that of an oxide of Al and Ti 1.5 eV too high. So a change in the barrier for electrons between insulators was no better than predicting none.", "caveats": ["By our own rule, a cell is partly crystallised if its cations' strongest Bragg peak is over half a perfect crystal's. Glassy ones have 0.15 to 0.4 of it, and some lie between.", "The hybrid's gaps of these glasses can miss those of real films by about 2 eV either way. Silica's is 9.9 eV against a measured 8.9 (Afanas'ev and Stesmans, 2000), and MgO's barriers on GaN are 2.3 eV for holes and 0.1 for electrons, against a measured 1.2 and 2.8 (Supardan and colleagues, 2019)."], "against_photoemission": "This very pair wasn't compared. In the check's HfO₂ on 4H-SiC, the insulator's conduction edge over the channel's valence edge is 0.23 eV above one group's measured value, and the barrier for holes is 0.57 eV above one group's measured value. Nitrogen moves the valence edge, and this design may miss by another amount.", "quench_ps": 13.8, "partly_crystallised": false, "strongest_bragg_peak_of_the_cations": 0.305, "barriers_ev": {"electrons": -0.308, "holes": 2.406}, "r2scan_gap_at_one_k_point_ev": 1.998, "largest_force_left_ev_angstrom": 0.3, "structure_from_learned_potential": {"lattice_angstrom": [[9.228, 5.328, 0.0], [-9.228, 5.328, 0.0], [0.0, 0.0, 45.882]], "sites_fractional": [["Si", 0.0018, 0.5003, 0.6001], ["Si", 0.169, 0.8364, 0.5985], ["Si", 0.9978, 0.0053, 0.5962], ["Si", 0.1682, 0.3363, 0.5969], ["Si", 0.3326, 0.6669, 0.5985], ["Si", 0.3348, 0.1716, 0.6001], ["Si", 0.5049, 0.5078, 0.5976], ["Si", 0.6701, 0.8398, 0.5968], ["Si", 0.5015, 0.0034, 0.5959], ["Si", 0.6696, 0.3383, 0.597], ["Si", 0.8399, 0.6734, 0.5964], ["Si", 0.8338, 0.1692, 0.5966], ["C", 0.1677, 0.6686, 0.5847], ["C", 0.3345, 0.0046, 0.5845], ["C", 0.169, 0.17, 0.584], ["C", 0.3357, 0.5033, 0.584], ["C", 0.4996, 0.8341, 0.5838], ["C", 0.5014, 0.3373, 0.5843], ["C", 0.671, 0.6725, 0.5837], ["C", 0.8327, 0.0031, 0.5821], ["C", 0.6674, 0.171, 0.5835], ["C", 0.8368, 0.5035, 0.584], ["C", 0.004, 0.8393, 0.5836], ["C", 0.0019, 0.3358, 0.5838], ["Si", 0.1667, 0.6668, 0.5432], ["Si", 0.3331, 0.0009, 0.5429], ["Si", 0.1674, 0.1673, 0.5427], ["Si", 0.3335, 0.5006, 0.5426], ["Si", 0.4994, 0.833, 0.5425], ["Si", 0.4998, 0.3337, 0.5429], ["Si", 0.6674, 0.6676, 0.5424], ["Si", 0.8331, 0.0004, 0.5418], ["Si", 0.6668, 0.1676, 0.5423], ["Si", 0.8342, 0.5005, 0.5427], ["Si", 0.0008, 0.8342, 0.5425], ["Si", 0.0005, 0.334, 0.5427], ["C", 0.1667, 0.5, 0.5288], ["C", 0.3333, 0.8333, 0.5288], ["C", 0.1667, 1.0, 0.5288], ["C", 0.3333, 0.3333, 0.5288], ["C", 0.5, 0.6667, 0.5288], ["C", 0.5, 0.1667, 0.5288], ["C", 0.6667, 0.5, 0.5288], ["C", 0.8333, 0.8333, 0.5288], ["C", 0.6667, 1.0, 0.5288], ["C", 0.8333, 0.3333, 0.5288], ["C", 0.0, 0.6667, 0.5288], ["C", 0.0, 0.1667, 0.5288], ["Si", 0.1667, 0.5, 0.4875], ["Si", 0.3333, 0.8333, 0.4875], ["Si", 0.1667, 1.0, 0.4875], ["Si", 0.3333, 0.3333, 0.4875], ["Si", 0.5, 0.6667, 0.4875], ["Si", 0.5, 0.1667, 0.4875], ["Si", 0.6667, 0.5, 0.4875], ["Si", 0.8333, 0.8333, 0.4875], ["Si", 0.6667, 1.0, 0.4875], ["Si", 0.8333, 0.3333, 0.4875], ["Si", 0.0, 0.6667, 0.4875], ["Si", 0.0, 0.1667, 0.4875], ["C", 0.1667, 0.6667, 0.4738], ["C", 0.3333, 0.0, 0.4738], ["C", 0.1667, 0.1667, 0.4738], ["C", 0.3333, 0.5, 0.4738], ["C", 0.5, 0.8333, 0.4738], ["C", 0.5, 0.3333, 0.4738], ["C", 0.6667, 0.6667, 0.4738], ["C", 0.8333, 0.0, 0.4738], ["C", 0.6667, 0.1667, 0.4738], ["C", 0.8333, 0.5, 0.4738], ["C", 0.0, 0.8333, 0.4738], ["C", 0.0, 0.3333, 0.4738], ["Si", 0.1667, 0.6667, 0.4326], ["Si", 0.3333, 0.0, 0.4326], ["Si", 0.1667, 0.1667, 0.4326], ["Si", 0.3333, 0.5, 0.4326], ["Si", 0.5, 0.8333, 0.4326], ["Si", 0.5, 0.3333, 0.4326], ["Si", 0.6667, 0.6667, 0.4326], ["Si", 0.8333, 0.0, 0.4326], ["Si", 0.6667, 0.1667, 0.4326], ["Si", 0.8333, 0.5, 0.4326], ["Si", 0.0, 0.8333, 0.4326], ["Si", 0.0, 0.3333, 0.4326], ["C", 1.0, 0.5, 0.419], ["C", 0.1667, 0.8333, 0.419], ["C", 0.0, 0.0, 0.419], ["C", 0.1667, 0.3333, 0.419], ["C", 0.3333, 0.6667, 0.419], ["C", 0.3333, 0.1667, 0.419], ["C", 0.5, 0.5, 0.419], ["C", 0.6667, 0.8333, 0.419], ["C", 0.5, 1.0, 0.419], ["C", 0.6667, 0.3333, 0.419], ["C", 0.8333, 0.6667, 0.419], ["C", 0.8333, 0.1667, 0.419], ["Si", 1.0, 0.5, 0.3778], ["Si", 0.1667, 0.8333, 0.3778], ["Si", 0.0, 0.0, 0.3778], ["Si", 0.1667, 0.3333, 0.3778], ["Si", 0.3333, 0.6667, 0.3778], ["Si", 0.3333, 0.1667, 0.3778], ["Si", 0.5, 0.5, 0.3778], ["Si", 0.6667, 0.8333, 0.3778], ["Si", 0.5, 1.0, 0.3778], ["Si", 0.6667, 0.3333, 0.3778], ["Si", 0.8333, 0.6667, 0.3778], ["Si", 0.8333, 0.1667, 0.3778], ["C", 0.1667, 0.6667, 0.364], ["C", 0.3333, 0.0, 0.364], ["C", 0.1667, 0.1667, 0.364], ["C", 0.3333, 0.5, 0.364], ["C", 0.5, 0.8333, 0.364], ["C", 0.5, 0.3333, 0.364], ["C", 0.6667, 0.6667, 0.364], ["C", 0.8333, 0.0, 0.364], ["C", 0.6667, 0.1667, 0.364], ["C", 0.8333, 0.5, 0.364], ["C", 0.0, 0.8333, 0.364], ["C", 0.0, 0.3333, 0.364], ["H", 0.1667, 0.6667, 0.3407], ["H", 0.3333, 0.0, 0.3407], ["H", 0.1667, 0.1667, 0.3407], ["H", 0.3333, 0.5, 0.3407], ["H", 0.5, 0.8333, 0.3407], ["H", 0.5, 0.3333, 0.3407], ["H", 0.6667, 0.6667, 0.3407], ["H", 0.8333, 0.0, 0.3407], ["H", 0.6667, 0.1667, 0.3407], ["H", 0.8333, 0.5, 0.3407], ["H", 0.0, 0.8333, 0.3407], ["H", 0.0, 0.3333, 0.3407], ["Si", 0.9943, 0.4968, 0.9974], ["Si", 0.1665, 0.8336, 0.9994], ["Si", 0.0011, 0.0, 0.0002], ["Si", 0.1689, 0.3351, 0.0006], ["Si", 0.331, 0.6669, 1.0], ["Si", 0.3329, 0.1711, 0.0004], ["Si", 0.504, 0.5076, 0.0008], ["Si", 0.6699, 0.8363, 0.9996], ["Si", 0.5021, 0.001, 0.9996], ["Si", 0.6605, 0.3348, 0.9981], ["Si", 0.8341, 0.667, 0.0005], ["Si", 0.8379, 0.1661, 0.9992], ["C", 0.1628, 0.6645, 0.0128], ["C", 0.3347, 0.0026, 0.0128], ["C", 0.1666, 0.1674, 0.0143], ["C", 0.3346, 0.5023, 0.0135], ["C", 0.5001, 0.834, 0.0136], ["C", 0.4991, 0.3368, 0.0139], ["C", 0.6695, 0.6703, 0.0143], ["C", 0.8351, 0.0013, 0.0139], ["C", 0.6694, 0.1698, 0.0118], ["C", 0.8299, 0.4977, 0.0129], ["C", 0.0009, 0.8338, 0.0137], ["C", 0.0008, 0.3347, 0.0131], ["Si", 0.1655, 0.6659, 0.0543], ["Si", 0.3335, 0.0003, 0.0545], ["Si", 0.1665, 0.1667, 0.0551], ["Si", 0.3336, 0.5005, 0.0549], ["Si", 0.5, 0.8335, 0.0546], ["Si", 0.5002, 0.3341, 0.0549], ["Si", 0.6672, 0.6674, 0.055], ["Si", 0.8336, 0.0003, 0.0548], ["Si", 0.6675, 0.1675, 0.0541], ["Si", 0.8326, 0.4991, 0.0543], ["Si", 0.0001, 0.8334, 0.0548], ["Si", 0.9999, 0.3338, 0.0544], ["C", 0.1667, 0.5, 0.0685], ["C", 0.3333, 0.8333, 0.0685], ["C", 0.1667, 1.0, 0.0685], ["C", 0.3333, 0.3333, 0.0685], ["C", 0.5, 0.6667, 0.0685], ["C", 0.5, 0.1667, 0.0685], ["C", 0.6667, 0.5, 0.0685], ["C", 0.8333, 0.8333, 0.0685], ["C", 0.6667, 1.0, 0.0685], ["C", 0.8333, 0.3333, 0.0685], ["C", 0.0, 0.6667, 0.0685], ["C", 0.0, 0.1667, 0.0685], ["Si", 0.1667, 0.5, 0.1098], ["Si", 0.3333, 0.8333, 0.1098], ["Si", 0.1667, 1.0, 0.1098], ["Si", 0.3333, 0.3333, 0.1098], ["Si", 0.5, 0.6667, 0.1098], ["Si", 0.5, 0.1667, 0.1098], ["Si", 0.6667, 0.5, 0.1098], ["Si", 0.8333, 0.8333, 0.1098], ["Si", 0.6667, 1.0, 0.1098], ["Si", 0.8333, 0.3333, 0.1098], ["Si", 0.0, 0.6667, 0.1098], ["Si", 0.0, 0.1667, 0.1098], ["C", 0.1667, 0.6667, 0.1235], ["C", 0.3333, 0.0, 0.1235], ["C", 0.1667, 0.1667, 0.1235], ["C", 0.3333, 0.5, 0.1235], ["C", 0.5, 0.8333, 0.1235], ["C", 0.5, 0.3333, 0.1235], ["C", 0.6667, 0.6667, 0.1235], ["C", 0.8333, 0.0, 0.1235], ["C", 0.6667, 0.1667, 0.1235], ["C", 0.8333, 0.5, 0.1235], ["C", 0.0, 0.8333, 0.1235], ["C", 0.0, 0.3333, 0.1235], ["Si", 0.1667, 0.6667, 0.1646], ["Si", 0.3333, 0.0, 0.1646], ["Si", 0.1667, 0.1667, 0.1646], ["Si", 0.3333, 0.5, 0.1646], ["Si", 0.5, 0.8333, 0.1646], ["Si", 0.5, 0.3333, 0.1646], ["Si", 0.6667, 0.6667, 0.1646], ["Si", 0.8333, 0.0, 0.1646], ["Si", 0.6667, 0.1667, 0.1646], ["Si", 0.8333, 0.5, 0.1646], ["Si", 0.0, 0.8333, 0.1646], ["Si", 0.0, 0.3333, 0.1646], ["C", 1.0, 0.5, 0.1782], ["C", 0.1667, 0.8333, 0.1782], ["C", 0.0, 0.0, 0.1782], ["C", 0.1667, 0.3333, 0.1782], ["C", 0.3333, 0.6667, 0.1782], ["C", 0.3333, 0.1667, 0.1782], ["C", 0.5, 0.5, 0.1782], ["C", 0.6667, 0.8333, 0.1782], ["C", 0.5, 1.0, 0.1782], ["C", 0.6667, 0.3333, 0.1782], ["C", 0.8333, 0.6667, 0.1782], ["C", 0.8333, 0.1667, 0.1782], ["Si", 1.0, 0.5, 0.2195], ["Si", 0.1667, 0.8333, 0.2195], ["Si", 0.0, 0.0, 0.2195], ["Si", 0.1667, 0.3333, 0.2195], ["Si", 0.3333, 0.6667, 0.2195], ["Si", 0.3333, 0.1667, 0.2195], ["Si", 0.5, 0.5, 0.2195], ["Si", 0.6667, 0.8333, 0.2195], ["Si", 0.5, 1.0, 0.2195], ["Si", 0.6667, 0.3333, 0.2195], ["Si", 0.8333, 0.6667, 0.2195], ["Si", 0.8333, 0.1667, 0.2195], ["C", 0.1667, 0.6667, 0.2333], ["C", 0.3333, 0.0, 0.2333], ["C", 0.1667, 0.1667, 0.2333], ["C", 0.3333, 0.5, 0.2333], ["C", 0.5, 0.8333, 0.2333], ["C", 0.5, 0.3333, 0.2333], ["C", 0.6667, 0.6667, 0.2333], ["C", 0.8333, 0.0, 0.2333], ["C", 0.6667, 0.1667, 0.2333], ["C", 0.8333, 0.5, 0.2333], ["C", 0.0, 0.8333, 0.2333], ["C", 0.0, 0.3333, 0.2333], ["H", 0.1667, 0.6667, 0.2566], ["H", 0.3333, 0.0, 0.2566], ["H", 0.1667, 0.1667, 0.2566], ["H", 0.3333, 0.5, 0.2566], ["H", 0.5, 0.8333, 0.2566], ["H", 0.5, 0.3333, 0.2566], ["H", 0.6667, 0.6667, 0.2566], ["H", 0.8333, 0.0, 0.2566], ["H", 0.6667, 0.1667, 0.2566], ["H", 0.8333, 0.5, 0.2566], ["H", 0.0, 0.8333, 0.2566], ["H", 0.0, 0.3333, 0.2566], ["O", 0.3323, 0.669, 0.9642], ["O", 0.4178, 0.6976, 0.8554], ["Hf", 0.9137, 0.9078, 0.8734], ["Ca", 0.02, 0.6678, 0.6647], ["O", 0.487, 0.7775, 0.8011], ["N", 0.007, 0.4933, 0.6368], ["Hf", 0.0928, 0.4181, 0.6665], ["Hf", 0.1373, 0.2474, 0.8125], ["Hf", 0.8896, 0.4183, 0.7853], ["Ca", 0.1372, 0.9955, 0.6598], ["Ca", 0.0132, 0.6751, 0.935], ["O", 0.6448, 0.2451, 0.8279], ["Hf", 0.5585, 0.9961, 0.7193], ["O", 0.959, 0.2754, 0.8119], ["O", 0.5523, 0.7151, 0.9122], ["N", 0.672, 0.8355, 0.9625], ["O", 0.6353, 0.3305, 0.9622], ["O", 0.8805, 0.785, 0.9083], ["O", 0.1655, 0.8349, 0.964], ["O", 0.2468, 0.7976, 0.8274], ["O", 0.419, 0.195, 0.9048], ["Hf", 0.0302, 0.1747, 0.9403], ["O", 0.3154, 0.4156, 0.7973], ["O", 0.804, 0.4563, 0.7484], ["Ca", 0.5185, 0.1645, 0.6645], ["Ca", 0.2749, 0.3881, 0.7437], ["Ca", 0.4845, 0.9995, 0.799], ["O", 0.1708, 0.3284, 0.9648], ["O", 0.3349, 0.0978, 0.8033], ["O", 0.7606, 0.8342, 0.7984], ["O", 0.8459, 0.6751, 0.6327], ["N", 0.3343, 0.1813, 0.6379], ["O", 0.518, 0.5206, 0.9645], ["Hf", 0.845, 0.7097, 0.7847], ["Hf", 0.1043, 0.442, 0.8831], ["Ca", 0.8717, 0.3375, 0.7167], ["O", 0.0814, 0.5472, 0.6982], ["O", 0.6295, 0.1991, 0.7096], ["O", 0.0617, 0.8503, 0.784], ["Hf", 0.8489, 0.038, 0.6625], ["Hf", 0.1635, 0.9283, 0.8245], ["Ca", 0.7857, 0.2901, 0.9342], ["O", 0.9475, 0.4134, 0.857], ["O", 0.6716, 0.8551, 0.6329], ["O", 0.6875, 0.933, 0.7481], ["O", 0.0662, 0.0819, 0.9015], ["O", 0.9827, 0.0112, 0.6315], ["N", 0.5166, 0.5206, 0.6355], ["Hf", 0.5103, 0.1681, 0.8658], ["Hf", 0.7912, 0.1966, 0.847], ["O", 0.6328, 0.5022, 0.9117], ["O", 0.3885, 0.6327, 0.7438], ["Hf", 0.2533, 0.2099, 0.8787], ["O", 0.9406, 0.2339, 0.6835], ["O", 0.835, 0.6669, 0.9647], ["O", 0.857, 0.1655, 0.9629], ["O", 0.1814, 0.3455, 0.6333], ["Hf", 0.4697, 0.3557, 0.9364], ["Hf", 0.6835, 0.5164, 0.6551], ["O", 0.7141, 0.0444, 0.8114], ["Ca", 0.7757, 0.8048, 0.7105], ["O", 0.531, 0.9842, 0.8517], ["N", 0.6825, 0.6369, 0.7516], ["N", 0.8075, 0.535, 0.8067], ["Hf", 0.851, 0.0766, 0.778], ["Hf", 0.3327, 0.8187, 0.8703], ["Ca", 0.2485, 0.0622, 0.7589], ["O", 0.3417, 0.668, 0.6349], ["O", 0.4464, 0.3159, 0.8531], ["O", 0.8098, 0.0217, 0.8616], ["Hf", 0.5681, 0.7365, 0.7658], ["Hf", 0.7066, 0.6971, 0.9359], ["O", 0.8273, 0.1607, 0.6315], ["O", 0.2526, 0.3963, 0.6914], ["O", 0.504, 0.9956, 0.9636], ["O", 0.4206, 0.8995, 0.9089], ["Ca", 0.2641, 0.6021, 0.8111], ["O", 0.3982, 0.9064, 0.6887], ["O", 0.8273, 0.23, 0.7601], ["O", 0.4496, 0.3172, 0.7499], ["O", 0.1092, 0.0867, 0.8423], ["O", 0.9852, 0.8003, 0.8492], ["O", 0.157, 0.647, 0.8915], ["O", 0.506, 0.0002, 0.6321], ["O", 0.0893, 0.5446, 0.7746], ["Ca", 0.5069, 0.3484, 0.8034], ["O", 0.3371, 0.186, 0.9645], ["O", 0.9597, 0.9675, 0.6883], ["O", 0.2892, 0.0031, 0.8654], ["O", 0.7809, 0.5972, 0.6941], ["Ca", 0.8358, 0.5613, 0.856], ["O", 0.3138, 0.3677, 0.9093], ["Hf", 0.4947, 0.8428, 0.6568], ["Hf", 0.6339, 0.4468, 0.7284], ["Ca", 0.4932, 0.5518, 0.8773], ["O", 0.0068, 0.0108, 0.9646], ["O", 0.1998, 0.361, 0.8572], ["Ca", 0.3299, 0.0075, 0.9372], ["O", 0.1656, 0.8387, 0.634], ["O", 0.9859, 0.3004, 0.9116], ["O", 0.5213, 0.3752, 0.6859], ["O", 0.7088, 0.7397, 0.8572], ["O", 0.6993, 0.2303, 0.8847], ["O", 0.4006, 0.9417, 0.7504], ["O", 0.671, 0.3464, 0.6337], ["Ca", 0.2224, 0.6956, 0.7364], ["Hf", 0.4932, 0.8155, 0.9413], ["N", 0.6588, 0.9229, 0.6878], ["Hf", 0.6275, 0.8513, 0.8372], ["Hf", 0.3543, 0.36, 0.6587], ["N", 0.0663, 0.1394, 0.7742], ["O", 0.9737, 0.4863, 0.962]]}, "structure_after_r2scan": {"lattice_angstrom": [[9.228, 5.328, 0.0], [-9.228, 5.328, 0.0], [0.0, 0.0, 45.882]], "sites_fractional": [["Si", 0.001, 0.4982, 0.6006], ["Si", 0.1669, 0.8334, 0.5988], ["Si", 0.9959, 0.0028, 0.5965], ["Si", 0.1661, 0.3345, 0.597], ["Si", 0.3317, 0.6661, 0.5983], ["Si", 0.3327, 0.1688, 0.6], ["Si", 0.5032, 0.5055, 0.5978], ["Si", 0.6683, 0.8386, 0.5971], ["Si", 0.5007, 0.0018, 0.596], ["Si", 0.668, 0.3356, 0.5971], ["Si", 0.838, 0.6706, 0.5969], ["Si", 0.8341, 0.1676, 0.5974], ["C", 0.1662, 0.6666, 0.5849], ["C", 0.3331, 0.0021, 0.5848], ["C", 0.167, 0.1681, 0.5843], ["C", 0.3342, 0.5016, 0.5843], ["C", 0.499, 0.8332, 0.5838], ["C", 0.5002, 0.3354, 0.5845], ["C", 0.6698, 0.6713, 0.5843], ["C", 0.8315, 0.0016, 0.5825], ["C", 0.6676, 0.1692, 0.5839], ["C", 0.8356, 0.5016, 0.5844], ["C", 0.0022, 0.837, 0.584], ["C", 0.0006, 0.3342, 0.5841], ["Si", 0.1663, 0.6663, 0.5433], ["Si", 0.3328, 0.0004, 0.543], ["Si", 0.167, 0.1669, 0.5428], ["Si", 0.3333, 0.5002, 0.5427], ["Si", 0.4994, 0.8328, 0.5424], ["Si", 0.4995, 0.3333, 0.543], ["Si", 0.6672, 0.6675, 0.5426], ["Si", 0.8329, 0.0002, 0.542], ["Si", 0.667, 0.1674, 0.5424], ["Si", 0.8342, 0.5002, 0.5429], ["Si", 0.0005, 0.8338, 0.5426], ["Si", 0.0001, 0.3336, 0.5428], ["C", 0.1667, 0.5, 0.5288], ["C", 0.3333, 0.8333, 0.5288], ["C", 0.1667, 1.0, 0.5288], ["C", 0.3333, 0.3333, 0.5288], ["C", 0.5, 0.6667, 0.5288], ["C", 0.5, 0.1667, 0.5288], ["C", 0.6667, 0.5, 0.5288], ["C", 0.8333, 0.8333, 0.5288], ["C", 0.6667, 1.0, 0.5288], ["C", 0.8333, 0.3333, 0.5288], ["C", 0.0, 0.6667, 0.5288], ["C", 0.0, 0.1667, 0.5288], ["Si", 0.1667, 0.5, 0.4875], ["Si", 0.3333, 0.8333, 0.4875], ["Si", 0.1667, 1.0, 0.4875], ["Si", 0.3333, 0.3333, 0.4875], ["Si", 0.5, 0.6667, 0.4875], ["Si", 0.5, 0.1667, 0.4875], ["Si", 0.6667, 0.5, 0.4875], ["Si", 0.8333, 0.8333, 0.4875], ["Si", 0.6667, 1.0, 0.4875], ["Si", 0.8333, 0.3333, 0.4875], ["Si", 0.0, 0.6667, 0.4875], ["Si", 0.0, 0.1667, 0.4875], ["C", 0.1667, 0.6667, 0.4738], ["C", 0.3333, 0.0, 0.4738], ["C", 0.1667, 0.1667, 0.4738], ["C", 0.3333, 0.5, 0.4738], ["C", 0.5, 0.8333, 0.4738], ["C", 0.5, 0.3333, 0.4738], ["C", 0.6667, 0.6667, 0.4738], ["C", 0.8333, 0.0, 0.4738], ["C", 0.6667, 0.1667, 0.4738], ["C", 0.8333, 0.5, 0.4738], ["C", 0.0, 0.8333, 0.4738], ["C", 0.0, 0.3333, 0.4738], ["Si", 0.1667, 0.6667, 0.4326], ["Si", 0.3333, 0.0, 0.4326], ["Si", 0.1667, 0.1667, 0.4326], ["Si", 0.3333, 0.5, 0.4326], ["Si", 0.5, 0.8333, 0.4326], ["Si", 0.5, 0.3333, 0.4326], ["Si", 0.6667, 0.6667, 0.4326], ["Si", 0.8333, 0.0, 0.4326], ["Si", 0.6667, 0.1667, 0.4326], ["Si", 0.8333, 0.5, 0.4326], ["Si", 0.0, 0.8333, 0.4326], ["Si", 0.0, 0.3333, 0.4326], ["C", 1.0, 0.5, 0.419], ["C", 0.1667, 0.8333, 0.419], ["C", 0.0, 0.0, 0.419], ["C", 0.1667, 0.3333, 0.419], ["C", 0.3333, 0.6667, 0.419], ["C", 0.3333, 0.1667, 0.419], ["C", 0.5, 0.5, 0.419], ["C", 0.6667, 0.8333, 0.419], ["C", 0.5, 1.0, 0.419], ["C", 0.6667, 0.3333, 0.419], ["C", 0.8333, 0.6667, 0.419], ["C", 0.8333, 0.1667, 0.419], ["Si", 1.0, 0.5, 0.3778], ["Si", 0.1667, 0.8333, 0.3778], ["Si", 0.0, 0.0, 0.3778], ["Si", 0.1667, 0.3333, 0.3778], ["Si", 0.3333, 0.6667, 0.3778], ["Si", 0.3333, 0.1667, 0.3778], ["Si", 0.5, 0.5, 0.3778], ["Si", 0.6667, 0.8333, 0.3778], ["Si", 0.5, 1.0, 0.3778], ["Si", 0.6667, 0.3333, 0.3778], ["Si", 0.8333, 0.6667, 0.3778], ["Si", 0.8333, 0.1667, 0.3778], ["C", 0.1667, 0.6667, 0.364], ["C", 0.3333, 0.0, 0.364], ["C", 0.1667, 0.1667, 0.364], ["C", 0.3333, 0.5, 0.364], ["C", 0.5, 0.8333, 0.364], ["C", 0.5, 0.3333, 0.364], ["C", 0.6667, 0.6667, 0.364], ["C", 0.8333, 0.0, 0.364], ["C", 0.6667, 0.1667, 0.364], ["C", 0.8333, 0.5, 0.364], ["C", 0.0, 0.8333, 0.364], ["C", 0.0, 0.3333, 0.364], ["H", 0.1667, 0.6667, 0.3407], ["H", 0.3333, 0.0, 0.3407], ["H", 0.1667, 0.1667, 0.3407], ["H", 0.3333, 0.5, 0.3407], ["H", 0.5, 0.8333, 0.3407], ["H", 0.5, 0.3333, 0.3407], ["H", 0.6667, 0.6667, 0.3407], ["H", 0.8333, 0.0, 0.3407], ["H", 0.6667, 0.1667, 0.3407], ["H", 0.8333, 0.5, 0.3407], ["H", 0.0, 0.8333, 0.3407], ["H", 0.0, 0.3333, 0.3407], ["Si", 0.9936, 0.4938, 0.9978], ["Si", 0.1634, 0.8286, 1.0], ["Si", 0.0007, 0.9979, 0.9999], ["Si", 0.1682, 0.3319, 0.0004], ["Si", 0.33, 0.663, 0.0001], ["Si", 0.3316, 0.167, 0.0007], ["Si", 0.5023, 0.5024, 0.0002], ["Si", 0.6674, 0.8316, 0.9988], ["Si", 0.5011, 0.9963, 0.9989], ["Si", 0.661, 0.3309, 0.9981], ["Si", 0.8322, 0.6641, 0.0004], ["Si", 0.8387, 0.1636, 0.9986], ["C", 0.1624, 0.6612, 0.0129], ["C", 0.334, 0.9989, 0.0125], ["C", 0.1659, 0.1648, 0.0142], ["C", 0.3341, 0.4989, 0.0133], ["C", 0.4991, 0.8308, 0.0133], ["C", 0.4989, 0.3334, 0.0135], ["C", 0.6672, 0.6664, 0.0138], ["C", 0.8335, 0.9977, 0.0132], ["C", 0.6689, 0.1659, 0.0111], ["C", 0.8293, 0.4956, 0.0128], ["C", 0.9989, 0.8313, 0.0136], ["C", 0.0005, 0.3319, 0.0129], ["Si", 0.1654, 0.6652, 0.0544], ["Si", 0.3335, 0.9996, 0.0544], ["Si", 0.1663, 0.1662, 0.055], ["Si", 0.3336, 0.4998, 0.0548], ["Si", 0.4999, 0.8329, 0.0545], ["Si", 0.5002, 0.3337, 0.0548], ["Si", 0.6667, 0.6667, 0.0548], ["Si", 0.8332, 0.9996, 0.0545], ["Si", 0.6675, 0.1667, 0.0539], ["Si", 0.8323, 0.4988, 0.0543], ["Si", 0.9996, 0.833, 0.0548], ["Si", 0.9998, 0.3331, 0.0544], ["C", 0.1667, 0.5, 0.0685], ["C", 0.3333, 0.8333, 0.0685], ["C", 0.1667, 1.0, 0.0685], ["C", 0.3333, 0.3333, 0.0685], ["C", 0.5, 0.6667, 0.0685], ["C", 0.5, 0.1667, 0.0685], ["C", 0.6667, 0.5, 0.0685], ["C", 0.8333, 0.8333, 0.0685], ["C", 0.6667, 1.0, 0.0685], ["C", 0.8333, 0.3333, 0.0685], ["C", 0.0, 0.6667, 0.0685], ["C", 0.0, 0.1667, 0.0685], ["Si", 0.1667, 0.5, 0.1098], ["Si", 0.3333, 0.8333, 0.1098], ["Si", 0.1667, 1.0, 0.1098], ["Si", 0.3333, 0.3333, 0.1098], ["Si", 0.5, 0.6667, 0.1098], ["Si", 0.5, 0.1667, 0.1098], ["Si", 0.6667, 0.5, 0.1098], ["Si", 0.8333, 0.8333, 0.1098], ["Si", 0.6667, 1.0, 0.1098], ["Si", 0.8333, 0.3333, 0.1098], ["Si", 0.0, 0.6667, 0.1098], ["Si", 0.0, 0.1667, 0.1098], ["C", 0.1667, 0.6667, 0.1235], ["C", 0.3333, 0.0, 0.1235], ["C", 0.1667, 0.1667, 0.1235], ["C", 0.3333, 0.5, 0.1235], ["C", 0.5, 0.8333, 0.1235], ["C", 0.5, 0.3333, 0.1235], ["C", 0.6667, 0.6667, 0.1235], ["C", 0.8333, 0.0, 0.1235], ["C", 0.6667, 0.1667, 0.1235], ["C", 0.8333, 0.5, 0.1235], ["C", 0.0, 0.8333, 0.1235], ["C", 0.0, 0.3333, 0.1235], ["Si", 0.1667, 0.6667, 0.1646], ["Si", 0.3333, 0.0, 0.1646], ["Si", 0.1667, 0.1667, 0.1646], ["Si", 0.3333, 0.5, 0.1646], ["Si", 0.5, 0.8333, 0.1646], ["Si", 0.5, 0.3333, 0.1646], ["Si", 0.6667, 0.6667, 0.1646], ["Si", 0.8333, 0.0, 0.1646], ["Si", 0.6667, 0.1667, 0.1646], ["Si", 0.8333, 0.5, 0.1646], ["Si", 0.0, 0.8333, 0.1646], ["Si", 0.0, 0.3333, 0.1646], ["C", 1.0, 0.5, 0.1782], ["C", 0.1667, 0.8333, 0.1782], ["C", 0.0, 0.0, 0.1782], ["C", 0.1667, 0.3333, 0.1782], ["C", 0.3333, 0.6667, 0.1782], ["C", 0.3333, 0.1667, 0.1782], ["C", 0.5, 0.5, 0.1782], ["C", 0.6667, 0.8333, 0.1782], ["C", 0.5, 1.0, 0.1782], ["C", 0.6667, 0.3333, 0.1782], ["C", 0.8333, 0.6667, 0.1782], ["C", 0.8333, 0.1667, 0.1782], ["Si", 1.0, 0.5, 0.2195], ["Si", 0.1667, 0.8333, 0.2195], ["Si", 0.0, 0.0, 0.2195], ["Si", 0.1667, 0.3333, 0.2195], ["Si", 0.3333, 0.6667, 0.2195], ["Si", 0.3333, 0.1667, 0.2195], ["Si", 0.5, 0.5, 0.2195], ["Si", 0.6667, 0.8333, 0.2195], ["Si", 0.5, 1.0, 0.2195], ["Si", 0.6667, 0.3333, 0.2195], ["Si", 0.8333, 0.6667, 0.2195], ["Si", 0.8333, 0.1667, 0.2195], ["C", 0.1667, 0.6667, 0.2333], ["C", 0.3333, 0.0, 0.2333], ["C", 0.1667, 0.1667, 0.2333], ["C", 0.3333, 0.5, 0.2333], ["C", 0.5, 0.8333, 0.2333], ["C", 0.5, 0.3333, 0.2333], ["C", 0.6667, 0.6667, 0.2333], ["C", 0.8333, 0.0, 0.2333], ["C", 0.6667, 0.1667, 0.2333], ["C", 0.8333, 0.5, 0.2333], ["C", 0.0, 0.8333, 0.2333], ["C", 0.0, 0.3333, 0.2333], ["H", 0.1667, 0.6667, 0.2566], ["H", 0.3333, 0.0, 0.2566], ["H", 0.1667, 0.1667, 0.2566], ["H", 0.3333, 0.5, 0.2566], ["H", 0.5, 0.8333, 0.2566], ["H", 0.5, 0.3333, 0.2566], ["H", 0.6667, 0.6667, 0.2566], ["H", 0.8333, 0.0, 0.2566], ["H", 0.6667, 0.1667, 0.2566], ["H", 0.8333, 0.5, 0.2566], ["H", 0.0, 0.8333, 0.2566], ["H", 0.0, 0.3333, 0.2566], ["O", 0.3314, 0.6607, 0.9641], ["O", 0.3209, 0.6225, 0.8635], ["Hf", 0.9113, 0.8839, 0.8732], ["Ca", 0.0173, 0.6587, 0.666], ["O", 0.4969, 0.713, 0.8123], ["N", 0.0048, 0.4873, 0.6377], ["Hf", 0.075, 0.3979, 0.6676], ["Hf", 0.126, 0.2087, 0.811], ["Hf", 0.8557, 0.3672, 0.7915], ["Ca", 0.1308, 0.9876, 0.6598], ["Ca", 0.0056, 0.6664, 0.9352], ["O", 0.644, 0.1985, 0.8258], ["Hf", 0.5509, 0.9887, 0.7213], ["O", 0.9361, 0.2145, 0.8121], ["O", 0.5543, 0.72, 0.908], ["N", 0.663, 0.8233, 0.9614], ["O", 0.637, 0.3225, 0.9618], ["O", 0.8752, 0.7666, 0.9083], ["O", 0.1563, 0.8237, 0.9647], ["O", 0.247, 0.7829, 0.8241], ["O", 0.4275, 0.1736, 0.9055], ["Hf", 0.0356, 0.1733, 0.9392], ["O", 0.3058, 0.3778, 0.797], ["O", 0.8025, 0.4518, 0.7522], ["Ca", 0.5146, 0.1584, 0.6647], ["Ca", 0.2851, 0.3795, 0.744], ["Ca", 0.4744, 0.9696, 0.8007], ["O", 0.1709, 0.324, 0.9645], ["O", 0.3165, 0.0682, 0.8022], ["O", 0.7831, 0.8086, 0.7864], ["O", 0.8408, 0.6666, 0.6334], ["N", 0.3298, 0.1762, 0.638], ["O", 0.5151, 0.5089, 0.9634], ["Hf", 0.8268, 0.6424, 0.7772], ["Hf", 0.1079, 0.4389, 0.8779], ["Ca", 0.8774, 0.3201, 0.7234], ["O", 0.0706, 0.5282, 0.7007], ["O", 0.6302, 0.2022, 0.7128], ["O", 0.0501, 0.7945, 0.7792], ["Hf", 0.8393, 0.022, 0.6631], ["Hf", 0.1391, 0.8896, 0.8192], ["Ca", 0.7953, 0.2907, 0.9338], ["O", 0.949, 0.3903, 0.8497], ["O", 0.6667, 0.8547, 0.6335], ["O", 0.651, 0.898, 0.7507], ["O", 0.0625, 0.0594, 0.9012], ["O", 0.9794, 0.0059, 0.632], ["N", 0.5131, 0.5149, 0.636], ["Hf", 0.5032, 0.1418, 0.8669], ["Hf", 0.7921, 0.1668, 0.8487], ["O", 0.6271, 0.4915, 0.9105], ["O", 0.3558, 0.6139, 0.7574], ["Hf", 0.2422, 0.1789, 0.8772], ["O", 0.9261, 0.2147, 0.6862], ["O", 0.8282, 0.6622, 0.9645], ["O", 0.8615, 0.1637, 0.962], ["O", 0.1761, 0.3416, 0.6338], ["Hf", 0.4718, 0.3392, 0.9364], ["Hf", 0.6793, 0.5084, 0.6554], ["O", 0.6985, 0.9821, 0.8171], ["Ca", 0.7535, 0.782, 0.7123], ["O", 0.4982, 0.9433, 0.857], ["N", 0.6295, 0.5773, 0.7508], ["N", 0.7791, 0.5008, 0.8088], ["Hf", 0.8327, 0.0309, 0.7804], ["Hf", 0.2728, 0.7861, 0.8716], ["Ca", 0.2418, 0.0381, 0.7562], ["O", 0.3414, 0.6695, 0.6347], ["O", 0.4439, 0.2888, 0.8527], ["O", 0.7955, 0.9951, 0.8684], ["Hf", 0.5605, 0.7044, 0.7712], ["Hf", 0.698, 0.6854, 0.9353], ["O", 0.8331, 0.159, 0.6327], ["O", 0.2444, 0.3849, 0.692], ["O", 0.5009, 0.9848, 0.9626], ["O", 0.3646, 0.8504, 0.9101], ["Ca", 0.256, 0.5685, 0.8096], ["O", 0.4021, 0.9206, 0.6886], ["O", 0.7812, 0.1833, 0.7649], ["O", 0.4296, 0.2719, 0.7477], ["O", 0.0886, 0.0467, 0.8403], ["O", 0.9877, 0.7731, 0.8499], ["O", 0.0847, 0.6172, 0.8886], ["O", 0.5059, 0.9995, 0.6323], ["O", 0.0541, 0.4876, 0.7789], ["Ca", 0.4938, 0.3231, 0.8029], ["O", 0.3349, 0.1786, 0.9646], ["O", 0.9414, 0.9393, 0.6884], ["O", 0.2726, 0.9873, 0.8655], ["O", 0.7702, 0.575, 0.6954], ["Ca", 0.835, 0.5407, 0.8588], ["O", 0.3113, 0.3371, 0.9085], ["Hf", 0.4878, 0.8408, 0.6571], ["Hf", 0.6153, 0.4008, 0.7265], ["Ca", 0.4782, 0.519, 0.8778], ["O", 0.0093, 0.0111, 0.9642], ["O", 0.1806, 0.3171, 0.8557], ["Ca", 0.3192, 0.9934, 0.9389], ["O", 0.16, 0.8318, 0.6345], ["O", 0.9973, 0.3013, 0.9085], ["O", 0.5097, 0.3603, 0.6857], ["O", 0.7039, 0.7166, 0.8574], ["O", 0.7029, 0.2207, 0.8835], ["O", 0.3866, 0.9215, 0.7511], ["O", 0.6676, 0.341, 0.6339], ["Ca", 0.1875, 0.668, 0.7442], ["Hf", 0.4842, 0.8045, 0.94], ["N", 0.6478, 0.9118, 0.6897], ["Hf", 0.602, 0.8255, 0.8488], ["Hf", 0.3475, 0.3539, 0.6582], ["N", 0.049, 0.1029, 0.7728], ["O", 0.971, 0.4805, 0.9624]]}, "definitions": "The barrier for holes is the channel's valence edge less the insulator's, and that for electrons is the insulator's conduction edge less the channel's. By our own rule, the glass's valence edge passes over one filled level for every 20 anions, which in oxides usually puts it 0.2 to 0.7 eV under the highest, and with nitrogen can put it further. Its conduction edge passes over up to as many empty levels that are spread over fewer than ten atoms.", "run_times": ["r²SCAN and HSE06 on the channel's crystal (8 atoms): 8 s on 16 vCPUs (Intel Xeon).", "melt, quench and vibrations of the glass with PET-MAD, 6 runs (101 atoms): 1,464 to 1,918 s each on 4 vCPUs (AMD EPYC).", "r²SCAN relaxation of the glass in the DFT code, 6 runs (101 atoms): 268 to 666 s each on 16 vCPUs (Intel Xeon).", "levels of the glass in the DFT code, once with HSE06 and twice with dielectric-dependent PBE0, 6 runs (101 atoms): 669 to 1,122 s each on 16 vCPUs (Intel Xeon).", "melt and quench of the insulator on the channel with PET-MAD, 10 runs (280 atoms): 559 to 4,342 s each on 16 vCPUs (AMD EPYC, Intel Xeon).", "r²SCAN relaxation of the stack in the DFT code, 10 runs (376 atoms): 267 to 807 s each on 16 vCPUs (Intel Xeon)."]}